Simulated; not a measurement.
{"formula": "Ca8Rh2Ir", "space_group": "Cm", "property": "plasma frequency and Fermi velocity", "method": {"name": "r²SCAN", "program": "The DFT code and BoltzTraP2 26.3.1", "known_error": "In our tests on 28 metals, its plasma frequencies missed the measured ones by 13% in the median and were mostly too high, most of all in the magnets Fe and FeSn, at 1.7 and 2.6 times the measured."}, "notes": ["BoltzTraP2 interpolated the bands from 1412 irreducible k-points. The sums over the Fermi surface are at 300 K, without spin–orbit coupling. The plasma frequency is Drude's, unscreened. All electrons are taken to have one mean free path λ, which isn't calculated. Correlations that make electrons heavier are left out."], "values": {"plasma_frequency_eV": 2.49, "rms_fermi_velocity_1e5_m_per_s": 3.83, "resistivity_times_mean_free_path_1e-16_ohm_m2": 32.0, "lowest_plasma_frequency_eV": 2.13, "highest_plasma_frequency_eV": 3.06, "resistivity_times_mean_free_path_along_best_axis_1e-16_ohm_m2": 22.8, "resistivity_times_mean_free_path_along_worst_axis_1e-16_ohm_m2": 42.2}, "structure": {"cell": {"a": 8.493, "b": 12.829, "c": 6.273, "beta": 111.26}, "sites": [["Ca", "2a", 0, 0, 0], ["Ca", "2a", 0.2993, 0, 0.6072], ["Ca", "4b", 0.1321, 0.2977, 0.7762], ["Ca", "4b", 0.3558, 0.3683, 0.3748], ["Ca", "4b", 0.4374, 0.1361, 0.1691], ["Rh", "4b", 0.1654, 0.1855, 0.3249], ["Ir", "2a", 0.64, 0, 0.9929]], "relaxed_in": "r²SCAN", "starting_structure": "a calculated one from the Alexandria database"}, "ground_state": {"method": "r²SCAN", "program": "dft", "energy_above_hull_meV_per_atom": 75, "magnetic_order": "none"}, "notes_on_the_results": {"notes": ["The plasma frequency is 3.06 eV at 7° from c, 2.16 at 7° from the normal to the bc plane and 2.13 along b, with a root mean square of 2.49. On their own k-mesh, these sums have 0.47 states per eV and atom at the Fermi level.", "The resistivity times λ is 22.8 × 10⁻¹⁶ Ω m² at 7° from c, 38.1 at 7° from the normal to the bc plane and 42.2 along b, with a harmonic mean of 32.0."]}, "run_times": {"this_property": ["r²SCAN single point with band energies, 7 runs (11 atoms, 150 k-points): from 19 s (bands at 76 k-points) to 1.7 min (bands at 1,412 k-points) on 16 vCPUs (AMD EPYC), summing to 5.2 min.", "BoltzTraP2, band interpolation and Boltzmann transport, 4 runs (11 atoms, 7 bands): from 2 s (76 irreducible k-points) to 8 s (1,412 irreducible k-points) on 4 vCPUs (AMD EPYC), summing to 16 s.", "Together these used 83 vCPU-minutes."]}}